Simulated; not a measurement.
{"formula": "CmRe2O8", "space_group": "Fm-3m", "property": "relaxed structure and formation energy", "method": {"name": "r²SCAN", "program": "dft", "known_error": "On compounds of Pa to Cm in our tests, with or without rVV10, it missed over 50 measured formation enthalpies by 0.07 to 0.08 eV per atom and 147 volumes by 2.2% on average."}, "notes": ["DFT took every step of the relaxation. No distortion of lower symmetry was looked for, except any that an order of spins or orbitals brings, so the crystal may be unstable against one.", "The values with spin–orbit coupling rest on a further run, with no atom moved and the spins started along c. All the others leave it out. With Pa to Cm we haven't tested the coupling's effect on the formation energy against measurement, and it can differ much between functionals and between programs.", "The hull is built from a list of measured and predicted phases of these elements, in the same method. Most of those were relaxed by a learned potential and then loosely by DFT, which in a few left the potential's cell as it was.", "In our tests the cohesive energies of 22 transition metals missed by 0.4 eV per atom on average, and a compound carries its elements' errors in proportion.", "In our tests the cohesive energies of Th to Cm missed by up to 1 eV per atom.", "The density takes Cm's mass number as 247.", "The states at the Fermi level are averaged over about 0.1 eV.", "Our list of phases has no other structure of this formula, so none was compared.", "Nearly all the compounds of Cm from which the hull is built are copies of like elements' compounds, so a missing competing phase is likelier than usual.", "Curium has no stable isotope, so this crystal is radioactive.", "Without a U, r²SCAN can turn an insulating oxide or halide with moments into a metal.", "r²SCAN can choose the wrong magnetic order in a metal."], "caution": "Some of these results are doubtful; see the notes after them.", "structure": {"cell": {"a": 9.642}, "sites": [["Cm", "4a", 0, 0, 0], ["Re", "8c", 0.25, 0.25, 0.25], ["O", "32f", 0.1455, 0.1455, 0.1455]], "relaxed_in": "r²SCAN", "before_relaxation": {"source": "a guess, made by putting other elements into another crystal's structure, with its cell estimated from like compounds, by learned potentials and a fit to DFT's volumes", "space_group": "Fm-3m", "cell": {"a": 9.703}, "sites": [["Cm", "4a", 0, 0, 0], ["Re", "8c", 0.25, 0.25, 0.25], ["O", "32f", 0.1447, 0.1447, 0.1447]]}}, "values": {"formation_energy_eV_per_atom": -2.14, "energy_above_hull_meV_per_atom": 46, "cohesive_energy_eV_per_atom": 5.92, "band_gap_eV": 0.0, "states_at_fermi_level_per_eV_per_atom": 0.4, "unenhanced_sommerfeld_coefficient_mJ_per_K2_per_mol_of_atoms": 0.95, "density_g_per_cm3": 5.54, "volume_Å3_per_atom": 20.37, "magnetic_order": "ferromagnetic", "kind_of_order_is_decided_in_this_method": false, "net_moment_μB_per_formula_unit": 6.49, "formation_energy_with_spin_orbit_eV_per_atom": -2.12, "band_gap_with_spin_orbit_eV": 0.0, "states_at_fermi_level_with_spin_orbit_per_eV_per_atom": 0.43, "dimensions_of_bonding": 3, "is_polar": false, "nearest_neighbours_Å": {"Re–O": 1.75, "Cm–O": 2.43}, "neighbours": {"Cm": "8 O at 2.43 Å [CmO₈ cube]", "Re": "4 O at 1.75 Å [ReO₄ tetrahedron]", "O": "1 Re at 1.75 Å and 1 Cm at 2.43 Å"}}, "notes_on_the_results": {"notes": ["Through its 8 O, Cm shares corners with 8 Re. Through its 4 O, Re shares corners with 4 Cm.", "The formation energy is relative to antiferromagnetic distorted double hcp Cm, hcp Re and O₂ molecules.", "The relaxed crystal is itself among the listed phases, one built by analogy with a form of SmRe₂O₈.", "The magnetic order is undecided, since the lowest states are too close to rank with confidence.", "Its Fermi level lies about 0.5 eV above a gap of about 2.7 eV, with 1 electron between them for every 11 atoms.", "The lowest mixture of other formulas isn't listed, since one of its compounds is held out so that predictions can be checked on it. It counts in the hull as any other does."]}, "run_times": {"relaxation_and_ground_state": ["r²SCAN single point, 10 runs (spin-polarised): from 12 s (11 atoms, 128 k-points, light settings) to 47 s (11 atoms, 256 k-points, light settings) on 4 vCPUs (Intel Xeon), summing to 4.8 min.", "r²SCAN single point, 2 runs (64 k-points, spin-polarised, light settings): 16 s (22 atoms) and 2.3 min (44 atoms) on 16 vCPUs (Intel Xeon).", "r²SCAN relaxation, 3 runs (11 atoms, spin-polarised): from 32 s (6×6×6 k-mesh, 5 steps) to 2.0 min (6×6×6 k-mesh, 8 steps) on 16 vCPUs (Intel Xeon), summing to 3.6 min.", "r²SCAN single point with band energies (11 atoms, 432 k-points, bands at 45 k-points, spin-polarised): 20 s on 16 vCPUs (Intel Xeon).", "r²SCAN single point with density of states (11 atoms, 5×5×5 k-mesh, 10×10×10 k-mesh for the density of states, spin-polarised): 14 s on 16 vCPUs (Intel Xeon).", "r²SCAN+SOC single point with density of states (11 atoms, 5×5×5 k-mesh, 10×10×10 k-mesh for the density of states): 2.9 min on 16 vCPUs (Intel Xeon).", "Together these used 2.9 vCPU-hours."]}}